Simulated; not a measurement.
{"formula": "C8H8CdN6S2", "space_group": "P2_1/c", "property": "vacancy", "of": {"defect": "Cd vacancy", "charge": 0}, "method": {"name": "r²SCAN+rVV10 supercell, relaxed in a fixed cell", "program": "dft", "known_error": "In 25 pure metals the vacancy's energy was 0.3 eV from the measured one on average and up to 1.1 eV off, and five vacancies other than O's in compounds with a gap were 0.2 to 1.1 eV too low; no alloy or metallic compound was checked, and of magnetic compounds only two oxides, whose O vacancies were 0.3 and 0.9 eV too high."}, "notes": ["Only the neutral defect was calculated, though in a crystal with a gap a charged one may cost less.", "The remaining notes are on the crystal's structure and ground state.", "The gap in r²SCAN+rVV10 is typically 20 to 30% too narrow, by our tests."], "structure": {"cell": {"a": 7.689, "b": 5.641, "c": 14.198, "beta": 107.77}, "sites": [["Cd", "2a", 0, 0, 0], ["C", "4e", 0.0833, -0.0015, 0.3972], ["C", "4e", 0.3555, 0.6881, 0.134], ["C", "4e", 0.4365, 0.0322, 0.0945], ["C", "4e", 0.4585, 0.199, 0.3282], ["N", "4e", 0.1196, 0.1746, 0.4429], ["N", "4e", 0.2915, 0.6031, 0.5857], ["N", "4e", 0.4108, 0.082, 0.854], ["H", "4e", 0.2647, 0.5455, 0.1378], ["H", "4e", 0.2821, 0.0166, 0.8393], ["H", "4e", 0.3583, 0.0744, 0.2863], ["H", "4e", 0.4342, 0.2085, 0.0647], ["S", "4e", 0.0294, 0.7448, 0.8323]], "relaxed_in": "r²SCAN+rVV10", "starting_structure": "a measured one from the Crystallography Open Database"}, "values": {"formation_energy_with_its_atom_put_in_its_element_eV": null, "element_as": null, "change_of_net_moment_muB": null}, "ground_state": {"method": "r²SCAN+rVV10", "program": "dft", "energy_above_hull_meV_per_atom": 196, "magnetic_order": "none"}, "notes_on_the_results": {"notes": ["Its energy isn't settled. Of the 57 atoms over 5.0 Å away, it moves 3 by more than the 0.5 Å that is allowed. The largest such move is H's 3.31 Å, so the supercell may be too small for it, or the crystal unstable. With the atom put back, the supercell doesn't return to the crystal's state, but stays 5.27 eV above it. In a supercell of 100 atoms that repeats every 9.5 Å, the calculation gave 4.24 eV for the vacancy, against hcp Cd (space group P6_3/mmc). Relaxed again without the vacancy, the supercell stays 5.27 eV above the undistorted crystal, so the vacancy is set against the undistorted one, with only 0.05 eV taken off for that. A lone vacancy's energy in this crystal may be very different, so nothing here counts as a value. A learned potential (PET-OMat) gave DFT its first guess. Four further starting structures for DFT had a new bond between two of the vacancy's anions. One of those gave the lowest form.", "The remaining notes are on the crystal's structure and ground state.", "Its volume ends 6% smaller than in the measured structure from which it began. The calculation leaves out thermal and zero-point expansion."]}, "run_times": {"this_property": ["The learned potential PET-OMat, relaxations of a supercell with a vacancy (99 atoms, 1 defect position): 4.0 min on 16 vCPUs (Intel Xeon).", "r²SCAN+rVV10 relaxation in a fixed cell, 11 runs (9 k-points): from 48 s (99 atoms, 13 steps) to 4.1 min (100 atoms, 49 steps) on 16 vCPUs, summing to 19 min.", "r²SCAN+rVV10 single point, 25 runs: from 8 s (50 atoms, 18 k-points) to 49 s (99 atoms, 9 k-points, spin-polarised) on 16 vCPUs, summing to 13 min.", "Together these used 9.6 vCPU-hours.", "Its runs, timed or not, include those on the perfect crystal, but not any shared ones behind its element's energy."]}}